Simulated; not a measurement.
{"formula": "Mg3ZrAu2", "space_group": "Pmc2_1", "property": "orbital make-up of the electronic states", "method": {"name": "r²SCAN, with Löwdin's projections of the states", "program": "our DFT code", "known_error": "In our tests on 61 crystals, our DFT code and VASP agreed within 0.05 eV on a centre and 1 point on a share nine times in ten, but another choice of orbitals often changes a share by 10 to 60% of itself, and typically moves a centre by 0.1 eV, or by 0.3 for an early metal's d and 0.7 for a metal's p."}, "notes": ["Our DFT code projects the states on free atoms' orbitals, made orthogonal by Löwdin's method, and our own script averages over energy, so counts and shares are approximate.", "A shell's centre is the mean energy of the middle 80% of its filled states, over all its element's atoms, and its marks are the means around their 10% and 90% points. Its count includes its share of the bonds, so a formally empty shell has one too.", "Energies are from the Fermi level, and states are counted down to −12 eV, or −17 for Zr 4d. A shell may have gaps between its marks, so its centre is a mean and needn't be a level. Weight in a distant band can pull a mark far out, and the centre too.", "Densities of states are of both spins, and are converged to about 5%, except beside narrow peaks and in dips. Those at the Fermi level are averaged over about 0.1 eV, so beside a steep edge they take in its tail.", "These states are calculated without spin–orbit coupling, which would split Au 5d."], "caution": "Some of these results are doubtful; see the notes after them.", "values": {"filled_shells": {"Zr 4d": {"electrons_per_atom": 3.4, "centre_eV": -1.85, "lower_mark_eV": -5.5, "upper_mark_eV": -0.2}, "Au 5d": {"electrons_per_atom": 9.7, "centre_eV": -5.18, "lower_mark_eV": -5.7, "upper_mark_eV": -4.4}}, "states_at_the_fermi_level_per_eV_per_atom": 0.51, "mean_states_per_eV_per_atom_in_ranges_from_the_fermi_level": {"−1.5 to 0 eV": 0.49, "−0.3 to 0 eV": 0.52, "0 to 0.3 eV": 0.48, "0 to 1.5 eV": 0.45}, "shares_at_the_fermi_level_percent": {"Zr 4d": 47, "Au 5d": 5, "the rest": 49}, "states_at_the_fermi_level_per_eV_per_atom_of_its_element": {"Zr 4d": 1.42, "Au 5d": 0.071}}, "structure": {"cell": {"a": 4.61, "b": 8.464, "c": 5.918}, "sites": [["Mg", "2a", 0, 0.0463, 0], ["Mg", "2a", 0, 0.309, 0.3456], ["Mg", "2b", 0.5, 0.1724, 0.7182], ["Zr", "2b", 0.5, 0.4744, 0.0546], ["Au", "2a", 0, 0.3582, 0.8049], ["Au", "2b", 0.5, 0.1508, 0.2545]], "relaxed_in": "r²SCAN", "starting_structure": "a calculated one from the Alexandria database"}, "ground_state": {"method": "r²SCAN", "program": "our DFT code", "energy_above_hull_meV_per_atom": 39, "magnetic_order": "none"}, "notes_on_the_results": {"notes": ["Within 1.5 eV of the Fermi level the density of states, per eV and atom and averaged over about 0.1 eV, is highest (0.58) at +0.55 eV. It stays above half of that from −1.83 to +0.78 eV, which reaches beyond those 1.5 eV. Within 1.5 eV of the Fermi level it is lowest (0.26) at +0.85 eV.", "The rest of the states lies in shells that aren't named, such as most elements' outer s, or in no orbital, as between the atoms. At the Fermi level it is so large that the named shells are a poor description. Most metals' empty p shells aren't projected on, so their neighbours' counts and shares take in part of that weight.", "The remaining notes are on the crystal's structure and ground state.", "Started from a learned potential's guess instead, DFT relaxes the crystal into another form, with space group Pmc2_1 and 19.72 Å³ per atom, which is 9 meV per atom lower, and which the energy above the hull doesn't count."]}, "run_times": {"this_property": ["Our DFT code, r²SCAN single point with density of states (12 atoms, 240 k-points, 1,232-point k-mesh for the density of states): 51 s on 16 vCPUs (AMD EPYC)."]}}